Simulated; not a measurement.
{"formula": "Sr5CaAl2O8F2", "space_group": "Fmm2", "property": "band gap", "method": {"name": "HSE06, without phonons or spin–orbit coupling, but for the values that name the coupling", "program": "dft"}, "notes": ["Coordinates of k are in the reciprocal axes of the conventional cell."], "values": {"band_gap_eV": 6.0, "gap_type": "indirect", "valence_top_at": "zone-boundary point k = (1, 0, 0)", "conduction_bottom_at": "Γ", "least_direct_gap_eV": 6.41, "least_direct_gap_at": "Γ", "band_gap_with_spin_orbit_eV": 6.0}, "structure": {"cell": {"a": 9.514, "b": 11.077, "c": 9.41}, "sites": [["Sr", "4a", 0, 0, 0], ["Sr", "8b", 0.25, 0.25, 0.0903], ["Sr", "8d", 0.1678, 0, 0.3359], ["Ca", "4a", 0, 0, 0.6623], ["Al", "8c", 0, 0.2497, 0.3366], ["O", "8c", 0, 0.1471, 0.4831], ["O", "8c", 0, 0.1466, 0.1934], ["O", "16e", 0.1418, 0.1473, 0.8327], ["F", "8d", 0.2441, 0, 0.5872]], "relaxed_in": "r²SCAN", "starting_structure": "a calculated one from the Materials Project"}, "ground_state": {"method": "r²SCAN", "program": "dft", "energy_above_hull_meV_per_atom": 9, "band_gap_eV": 5.14, "magnetic_order": "none"}, "notes_on_the_results": {"notes": ["Spin–orbit coupling doesn't change the gap in r²SCAN on this structure, and so is taken not to change HSE06's."], "on_the_method": {"known_error": "In our tests on crystals other than halides to which it gave 4 to 6 eV, HSE06 missed 14 measured band gaps by 0.4 eV on average, nearly always too narrow, and 28 edges of absorption by as much, either way."}}, "run_times": {"this_property": ["HSE06 single point with band energies (18 atoms, 3×3×3 k-mesh, bands at 4 k-points): 29 s on 16 vCPUs (AMD EPYC).", "r²SCAN+SOC single point with band energies (18 atoms, 36 k-points, with a search for the band edges over many further k-points): 44 s on 16 vCPUs (AMD EPYC).", "Together these used 19 vCPU-minutes.", "Of these, the runs added for a study of the band edges with spin–orbit coupling (methods run: r²SCAN+SOC) used 12 vCPU-minutes.", "A calculation may also rest on runs that weren't added for it."]}}